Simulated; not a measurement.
{"formula": "Bi3Mn4O12(NO3)", "space_group": "P312", "property": "effective masses", "method": {"name": "r²SCAN+U+rVV10 without spin–orbit coupling or phonons, as the bare bands' conductivity masses, averaged over each edge's carriers at 300 K", "program": "The DFT code and BoltzTraP2 26.3.1"}, "notes": ["A carrier's mass is the harmonic mean over directions.", "The distance to the next band is the least at one k-point, among the states within 0.1 eV of the edge.", "The masses are averaged over magnetic domains.", "Spin–orbit coupling on its heavy atoms can change the masses markedly.", "The moments are held in their order, which a real crystal may have lost at 300 K. Another order, even of nearly the same energy, can halve or double a heavy mass.", "Values are capped at 50 mₑ. A heavier mass is only rough, and the interpolation's noise can make it far too light.", "These masses can depend strongly on the U, and with the same U two codes differed by a quarter in one of our tests. Real carriers in such a crystal may hop as small polarons, which are left out.", "The remaining notes are on the crystal's structure and ground state.", "In our tests on oxides, the gap in r²SCAN with a U missed measured ones by 0.5 eV on average, and was about as often too wide as too narrow.", "With spin–orbit coupling a gap in r²SCAN+U+rVV10 is usually too narrow, so it needn't be nearer the real one than the gap without.", "r²SCAN+U+rVV10 can choose the wrong magnetic order, or give one to a crystal that really has none."], "caution": "Some of these results are doubtful; see the notes after them.", "values": {"electron_mass_mₑ": 6.8, "electron_masses_by_direction_mₑ": {"in the ab plane": 4.6, "along c": "over 50"}, "electron_density_of_states_mass_mₑ": 5.8, "effective_density_of_conduction_states_at_300_K_per_cm3": 3.5e+20, "distance_to_the_next_conduction_band_of_its_spin_eV": 0.0, "hole_mass_mₑ": 1.2, "hole_masses_by_direction_mₑ": {"in the ab plane": 1.0, "along c": 1.7}, "hole_density_of_states_mass_mₑ": 1.1, "effective_density_of_valence_states_at_300_K_per_cm3": 2.7e+19, "distance_to_the_next_valence_band_of_its_spin_eV": 0.44}, "structure": {"cell": {"a": 4.961, "c": 13.037}, "sites": [["Bi", "1a", 0, 0, 0], ["Bi", "2g", 0, 0, 0.3565], ["Mn", "2h", "1/3", "2/3", 0.1862], ["Mn", "2i", "2/3", "1/3", 0.1866], ["N", "1d", "1/3", "2/3", 0.5], ["O", "3k", 0.4792, 0.5208, 0.5], ["O", "6l", 0.0008, 0.3634, 0.7297], ["O", "6l", 0.3762, 0.0003, 0.1093]], "relaxed_in": "r²SCAN+U+rVV10 (U = 1.7 eV on Mn)", "starting_structure": "a calculated one from the Open Quantum Materials Database"}, "ground_state": {"method": "r²SCAN+U+rVV10", "program": "dft", "energy_above_hull_meV_per_atom": 0, "magnetic_order": "antiferromagnetic"}, "notes_on_the_results": {"notes": ["Electrons: 4.61 mₑ in the ab plane and 130 along c, with a harmonic mean of 6.79. Their density-of-states mass, with all bands and valleys, is 5.82 mₑ. At the edge's own wavevector, the next band of its spin lies 0.16 eV higher. Among the states within 0.1 eV of the edge, that vertical distance falls to zero.", "The magnetic cell is twice as large as the crystal's primitive cell. That folds the bands, so the next band can be the same one, brought from another wavevector.", "The remaining notes are on the crystal's structure and ground state.", "In rougher runs, whose k-points may differ, another magnetic order lies only 2.8 meV per Mn above the one that is given, and has a gap in r²SCAN+U+rVV10 that is about 0.4 eV wider.", "The ground state's band edges weren't searched for again with spin–orbit coupling, so its gap with that may be too wide."], "on_the_method": {"known_error": "We have no test on magnets or on bands as narrow as its electrons', whose masses depend strongly on the functional and the U, and whose real carriers often hop as small polarons."}}, "run_times": {"this_property": ["r²SCAN+U+rVV10 single point with band energies, 5 runs (46 atoms, 128 k-points, spin-polarised): from 1.7 min (bands at 39 k-points) to 8.7 min (bands at 320 k-points) on 16 vCPUs (AMD EPYC), summing to 25 min.", "BoltzTraP2, band interpolation and Boltzmann transport (46 atoms, 12 bands, 230 irreducible k-points): 4 s on 4 vCPUs (AMD EPYC).", "Together these used 6.7 vCPU-hours."]}}